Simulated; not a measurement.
{"formula": "Ag2FeSnSe4", "space_group": "Pmn2_1", "property": "phonon spectrum", "method": {"name": "harmonic phonons by finite displacements in r²SCAN+rVV10", "program": "The DFT code for the forces and phonopy 4.13 for the interpolation, with our own scripts for the force constants and sums", "known_error": "In our tests of r²SCAN on magnetic insulators, mostly with a U, the highest optical frequency at Γ, without any longitudinal shift, was typically 1% from the measured one and at worst 35% (17 crystals), and the entropy, which lacks the spins' part, up to 22% too low (4)."}, "notes": ["The force constants are from frozen waves at 8 distinct wavevectors, on a superlattice that is at least 13 Å across. The softest waves were calculated again with more k-points.", "The band gap in r²SCAN+rVV10 is too small for Born charges, so the LO–TO splitting is left out near Γ, and the top of each band of modes may be too low. So may the highest frequency, and any gap between the bands may be too wide or not be real.", "The sums over the modes are given whether or not the crystal survives to each temperature, and leave out anharmonicity, thermal expansion and the spins' part.", "An instability between the calculated wavevectors could be missed, as could a weak one to a uniform strain.", "The Debye temperature is that of a Debye spectrum with the same mean frequency, and can lie far from the usual one, which rests on the sound waves.", "The dispersion's lines are in the reciprocal axes of the conventional cell, and run from Γ up to the wave that doubles the primitive cell. A point with * is interpolated, which is least sure for the lowest branches, and can make a real mode imaginary. Without the LO–TO splitting, its longitudinal modes may be too low at ζ = 0, and any interpolated point is less sure.", "Wavevectors q are in the reciprocal axes of the conventional cell.", "The values leave out spin–orbit coupling.", "The remaining notes are on the crystal's structure and ground state.", "r²SCAN+rVV10 can choose the wrong magnetic order, or give one to a crystal that really has none."], "caution": "Some of these results are doubtful; see the notes after them.", "values": {"has_imaginary_modes": false, "highest_frequency_cm-1": 252, "optical_frequencies_at_gamma_cm-1": [25, 29, 35, 36, 38, 40, 41, 44, 51, 52, 59, 61, 65, 66, 92, 106, 112, 121, 126, 128, 133, 138, 138, 145, 157, 157, 159, 161, 164, 170, 174, 177, 183, 211, 212, 216, 219, 220, 222, 223, 225, 230, 231, 244, 244], "frequencies_at_zone_boundary_cm-1": {"q = (0, 1/2, 0)": [18, 25, 26, 29, 30, 30, 33, 35, 37, 42, 50, 56, 56, 59, 62, 64, 76, 77, 104, 111, 122, 122, 128, 135, 138, 139, 151, 152, 158, 164, 165, 169, 170, 170, 174, 178, 211, 212, 217, 218, 219, 221, 222, 226, 229, 233, 246, 252], "q = (0, 0, 1/2)": [22, 22, 28, 28, 30, 30, 41, 41, 42, 42, 43, 43, 53, 53, 58, 58, 88, 88, 115, 115, 120, 120, 123, 123, 138, 138, 155, 155, 163, 163, 169, 169, 169, 169, 178, 178, 212, 212, 215, 215, 224, 224, 226, 226, 234, 234, 246, 246], "q = (1/2, 1/2, 0)": [24, 24, 27, 27, 32, 32, 40, 40, 53, 53, 56, 56, 61, 61, 67, 67, 85, 85, 101, 101, 115, 115, 132, 132, 147, 147, 149, 149, 162, 162, 164, 164, 168, 168, 171, 171, 215, 215, 216, 216, 220, 220, 226, 226, 231, 231, 245, 245], "q = (1/2, 0, 0)": [25, 25, 28, 28, 33, 33, 38, 38, 44, 44, 54, 54, 65, 65, 66, 66, 79, 79, 107, 107, 117, 117, 130, 130, 143, 143, 152, 152, 160, 160, 165, 165, 167, 167, 175, 175, 214, 214, 219, 219, 219, 219, 228, 228, 230, 230, 242, 242], "q = (0, 1/2, 1/2)": [26, 26, 28, 28, 35, 35, 38, 38, 41, 41, 49, 49, 52, 52, 55, 55, 96, 96, 107, 107, 120, 120, 126, 126, 138, 138, 156, 156, 162, 162, 166, 166, 173, 173, 176, 176, 212, 212, 214, 214, 224, 224, 226, 226, 230, 230, 249, 249], "q = (1/2, 0, 1/2)": [26, 26, 28, 28, 38, 38, 39, 39, 46, 46, 47, 47, 61, 61, 66, 66, 93, 93, 106, 106, 117, 117, 120, 120, 149, 149, 152, 152, 163, 163, 164, 164, 171, 171, 174, 174, 214, 214, 218, 218, 222, 222, 227, 227, 231, 231, 242, 242], "q = (1/2, 1/2, 1/2)": [27, 27, 28, 28, 35, 35, 41, 41, 47, 47, 50, 50, 61, 61, 65, 65, 102, 102, 110, 110, 115, 115, 117, 117, 150, 150, 151, 151, 161, 161, 162, 162, 171, 171, 173, 173, 215, 215, 217, 217, 223, 223, 228, 228, 229, 229, 244, 244]}, "dispersion_cm-1": {"(ζ, 0, 0)": {"ζ = 0": [0, 0, 0, 25, 29, 35, 36, 38, 40, 41, 44, 51, 52, 59, 61, 65, 66, 92, 106, 112, 121, 126, 128, 133, 138, 138, 145, 157, 157, 159, 161, 164, 170, 174, 177, 183, 211, 212, 216, 219, 220, 222, 223, 225, 230, 231, 244, 244], "ζ = 1/4*": [12, 13, 27, 30, 33, 35, 38, 39, 41, 49, 51, 51, 54, 56, 65, 66, 66, 91, 103, 114, 118, 121, 130, 132, 140, 143, 146, 155, 157, 162, 163, 165, 167, 171, 175, 180, 213, 214, 216, 218, 219, 220, 226, 228, 229, 230, 243, 243], "ζ = 1/2": [25, 25, 28, 28, 33, 33, 38, 38, 44, 44, 54, 54, 65, 65, 66, 66, 79, 79, 107, 107, 117, 117, 130, 130, 143, 143, 152, 152, 160, 160, 165, 165, 167, 167, 175, 175, 214, 214, 219, 219, 219, 219, 228, 228, 230, 230, 242, 242]}, "(0, ζ, 0)": {"ζ = 0": [0, 0, 0, 25, 29, 35, 36, 38, 40, 41, 44, 51, 52, 59, 61, 65, 66, 92, 106, 112, 121, 126, 128, 133, 138, 138, 145, 157, 157, 159, 161, 164, 170, 174, 177, 183, 211, 212, 216, 219, 220, 222, 223, 225, 230, 231, 244, 244], "ζ = 1/4*": [13, 14, 26, 32, 34, 34, 36, 37, 40, 41, 43, 51, 52, 57, 60, 64, 68, 90, 105, 115, 116, 126, 128, 135, 138, 139, 146, 156, 157, 162, 164, 167, 170, 171, 175, 181, 211, 212, 216, 219, 219, 222, 223, 226, 229, 232, 245, 248], "ζ = 1/2": [18, 25, 26, 29, 30, 30, 33, 35, 37, 42, 50, 56, 56, 59, 62, 64, 76, 77, 104, 111, 122, 122, 128, 135, 138, 139, 151, 152, 158, 164, 165, 169, 170, 170, 174, 178, 211, 212, 217, 218, 219, 221, 222, 226, 229, 233, 246, 252]}, "(0, 0, ζ)": {"ζ = 0": [0, 0, 0, 25, 29, 35, 36, 38, 40, 41, 44, 51, 52, 59, 61, 65, 66, 92, 106, 112, 121, 126, 128, 133, 138, 138, 145, 157, 157, 159, 161, 164, 170, 174, 177, 183, 211, 212, 216, 219, 220, 222, 223, 225, 230, 231, 244, 244], "ζ = 1/4*": [14, 17, 24, 29, 31, 36, 39, 40, 40, 44, 45, 45, 52, 56, 59, 61, 63, 96, 111, 117, 119, 124, 126, 126, 138, 138, 148, 158, 160, 162, 163, 168, 168, 174, 176, 181, 211, 212, 215, 218, 222, 223, 225, 226, 231, 232, 245, 245], "ζ = 1/2": [22, 22, 28, 28, 30, 30, 41, 41, 42, 42, 43, 43, 53, 53, 58, 58, 88, 88, 115, 115, 120, 120, 123, 123, 138, 138, 155, 155, 163, 163, 169, 169, 169, 169, 178, 178, 212, 212, 215, 215, 224, 224, 226, 226, 234, 234, 246, 246]}}, "density_of_states": {"bin_width_cm-1": 20, "percent_of_modes": [1, 15, 13, 6, 3, 7, 7, 8, 15, 0, 9, 12, 4]}, "mean_frequency_cm-1": 129, "mean_frequency_by_element_cm-1": {"Ag": 75, "Fe": 176, "Sn": 134, "Se": 143}, "debye_temperature_of_the_mean_frequency_K": 248, "widest_gap_cm-1": 28, "branch_groups": [{"branches": 36, "range_cm-1": [0, 183], "kinetic_energy_percent": {"Se": 51, "Ag": 33}}, {"branches": 10, "range_cm-1": [211, 234], "kinetic_energy_percent": {"Se": 49, "Sn": 25, "Fe": 25}}, {"branches": 2, "range_cm-1": [242, 252], "kinetic_energy_percent": {"Fe": 62, "Se": 35}}], "zero_point_energy_meV_per_atom": 24.0, "vibrational_free_energy_meV_per_atom": {"50 K": 22, "100 K": 15, "200 K": -13, "298 K": -52, "600 K": -216, "1000 K": -493}, "vibrational_entropy_J_per_K_mol_atoms": {"50 K": 8.9, "100 K": 19.1, "200 K": 33.5, "298 K": 42.9, "600 K": 59.9, "1000 K": 72.6}, "isochoric_heat_capacity_J_per_K_mol_atoms": {"50 K": 11.0, "100 K": 18.3, "200 K": 22.8, "298 K": 23.9, "600 K": 24.7, "1000 K": 24.8}, "isochoric_specific_heat_at_298_K_J_per_g_K": 0.271, "mean_on_site_force_constant_N_per_m": {"Ag": 51, "Fe": 121, "Sn": 169, "Se": 115}, "rms_displacement_along_one_axis_at_298_K_Å": {"Ag": 0.194, "Fe": 0.136, "Sn": 0.126, "Se": 0.141}, "rms_displacement_along_one_axis_at_0_K_Å": {"Ag": 0.056, "Fe": 0.051, "Sn": 0.042, "Se": 0.048}, "rms_displacement_by_axis_at_298_K_Å": {"Ag": {"a": 0.213, "b": 0.19, "c": 0.178}, "Fe": {"a": 0.128, "b": 0.144, "c": 0.135}, "Sn": {"a": 0.124, "b": 0.131, "c": 0.124}, "Se": {"a": 0.15, "b": 0.137, "c": 0.137}}}, "measured": ["Measured on Ag2FeSnSe4 (phase not stated): standard entropy 327 J/(mol K) (298 K, first of two phase regions, EMF of galvanic cells).", "Measured on Ag2FeSnSe4 (phase not stated): standard entropy 40.88 J/(K·mol of atoms) (298 K, first of two phase regions, EMF of galvanic cells)."], "structure": {"cell": {"a": 8.157, "b": 7.322, "c": 6.925}, "sites": [["Ag", "4b", 0.2475, 0.1789, 0], ["Fe", "2a", 0, 0.3353, 0.4763], ["Sn", "2a", 0, 0.6601, 0.9833], ["Se", "2a", 0, 0.3426, 0.8276], ["Se", "2a", 0, 0.6421, 0.3548], ["Se", "4b", 0.2411, 0.1638, 0.3758]], "relaxed_in": "r²SCAN+rVV10", "starting_structure": "a calculated one from the Materials Cloud three-dimensional crystals database, as copied in the data set Massive Atomic Diversity"}, "ground_state": {"method": "r²SCAN+rVV10", "program": "dft", "energy_above_hull_meV_per_atom": 46, "magnetic_order": "antiferromagnetic"}, "notes_on_the_results": {"notes": ["With so small a gap the electrons are smeared by 0.15 eV, as a metal's are, which can put some of them across it.", "The zone's boundary is listed only where a wave doubles the cell. The softest mode there has 40% of its kinetic energy on Se, 40% on Ag and 15% on Sn, and moves the atoms mostly along a. Ag moves furthest.", "The forces are those of its calculated antiferromagnetic order at 0 K.", "The remaining notes are on the crystal's structure and ground state.", "Calculated moments can open a gap as narrow as this crystal's in one that is really a metal, as r²SCAN's do in TaSe₂, though a real gap may also be wider."]}, "run_times": {"this_property": ["r²SCAN+rVV10 single point, 165 runs (spin-polarised): from 76 s (32 atoms, 64 k-points) to 8.0 min (64 atoms, 64 k-points) on 16 vCPUs (AMD EPYC), summing to 11 h.", "r²SCAN+rVV10 single point, 7 runs (64 atoms, 64 k-points, spin-polarised): 3.8 to 4.8 min each on 32 vCPUs (AMD EPYC), summing to 30 min.", "phonopy, phonon spectrum and thermal properties from given force constants (16 atoms): 2 s on 4 vCPUs (Intel Xeon).", "phonopy, phonon density of states from given force constants (16 atoms): 2 s on 4 vCPUs (Intel Xeon).", "phonopy, phonon dispersion from given force constants (16 atoms): 2 s on 4 vCPUs (Intel Xeon).", "Together these used 190 vCPU-hours."]}}